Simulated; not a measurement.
{"formula": "Ti3AuO", "space_group": "Pm-3m", "property": "phonon-limited electrical resistivity", "method": {"name": "An attempt at harmonic phonons and their coupling to each spin's electrons by linear response in PBEsol, without spin–orbit coupling, and then at the Boltzmann equation with the spins held as they came out, whose result our own script scales to the converged plasma energies", "program": "dft"}, "notes": ["Magnons and disorder of the spins are left out. They add to the resistivity and mix the two spins' currents, the more so the nearer the ordering temperature is, which isn't calculated here. Spin–orbit coupling, which mixes the spins, is left out too, and may matter with Au.", "These numbers are for spins that are held in order, which can itself make directions differ. If the real crystal orders only below 300 K, or not at all, then at 300 K its current isn't polarised, and any disordered moments may scatter more than the phonons do.", "It's in PBEsol since we don't run r²SCAN's linear response on magnets.", "The remaining notes are on the crystal's structure and ground state.", "r²SCAN can give a metal moments that are too large, or that the real one lacks, and can choose the wrong order."], "caution": "Some of these results are doubtful; see the notes after them.", "values": {"resistivity_300K_microohm_cm": null}, "structure": {"cell": {"a": 4.115}, "sites": [["Ti", "3c", 0, 0.5, 0.5], ["Au", "1a", 0, 0, 0], ["O", "1b", 0.5, 0.5, 0.5]], "relaxed_in": "r²SCAN", "starting_structure": "a calculated one, made by putting other elements into a structure from the Materials Project or the Crystallography Open Database and relaxing it with the learned potential PET-OMat"}, "ground_state": {"method": "r²SCAN", "program": "dft", "energy_above_hull_meV_per_atom": 0, "magnetic_order": "ferromagnetic"}, "notes_on_the_results": {"notes": ["No value is given. PBEsol loses or turns 58% of its moments, so the response would be of another state than the ground state's. Either state may be the real one.", "Its moments change by 100% with the smearing and k-points of the linear response, so they are too fragile for it. The run's numbers follow all the same. They may be far off.", "The DFT code relaxed the crystal again in PBEsol, starting from the ground state's magnetic order, where its volume is 2.7% smaller. The moments within its atoms' spheres are 57% below the ground state's, and its net moment is 0.84 μB per formula unit, against the ground state's 1.89. Linear response gave its harmonic phonons and their coupling to each spin's electrons, on a mesh that stands for a supercell 12 Å wide.", "With the spins held as they came out, the Boltzmann equation gives a perfect crystal 93.8 μΩ cm from phonons at 300 K. The mean free path, weighted by the current, is 1.54 nm. That is so short that a real crystal's resistivity would begin to saturate.", "Carriers, in PBEsol: those of each spin have a plasma energy of 2.26 eV and 0.85 states per eV per atom, with λ = 0.91 and λ_tr = 0.95. λ_tr counts each collision by how much it turns the current.", "The two spins conduct alike along every direction, so the current isn't polarised.", "By Drude's formula, the resistivity is scaled from the plasma energies on the Fermi surface's mesh to the converged ones. On half as many points along each axis of that mesh, it differs by 1%. For any spin that carries much of the current, the full mesh's density of states is within 3% of the converged one. The phonons' own mesh wasn't refined. The phonons were calculated directly at none of the wavevectors that would double the primitive cell, so an instability there could be missed."], "on_the_method": {"known_error": "It leaves out magnons and disorder of the spins, and in our tests it gave 0.24 to 0.79 times the measured resistivities of seven magnets that are ordered at 300 K, and Fe's current a polarisation of 21%, against 77% measured in a film (arXiv:2412.20531). Those runs had passed the checks that this one failed."}}, "run_times": {"this_property": ["PBEsol single point, 2 runs (5 atoms, spin-polarised): 4 s (128 k-points) and 9 s (1,372 k-points) on 4 vCPUs (Intel Xeon).", "PBEsol relaxation (5 atoms, 9×9×9 k-mesh, spin-polarised, 5 steps): 10 s on 4 vCPUs (Intel Xeon).", "PBEsol DFPT electron–phonon coupling with its ground state and Boltzmann resistivity (5 atoms, 9×9×9 k-mesh, 3×3×3 q-mesh, 24×24×24 fine k- and q-mesh, spin-polarised): 21 min on 16 vCPUs (Intel Xeon).", "Together these used 5.7 vCPU-hours."]}}